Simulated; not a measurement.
{"formula": "ScGaAl2S6", "space_group": "C2/c", "property": "elastic stiffness", "method": {"name": "r²SCAN, from the stresses under strains of about 1% with the atoms relaxed, at 0 K", "program": "dft", "known_error": "In our tests of r²SCAN on semiconductors and insulators without moments, the bulk modulus was typically 6% from the measured one (167 crystals), and the shear modulus 4%, mostly too high (57)."}, "notes": ["The constants are the independent ones, in Voigt's notation, with x along a and y in the plane of a and b.", "The first three moduli are a polycrystal's, as Hill's means of Reuss's and Voigt's bounds, and they give the sound speeds and the Debye temperature. The hydrostatic bulk modulus is a single crystal's, in the limit of zero pressure. The minimum conductivity is Cahill's estimate of what vibrations alone would carry in the same solid fully disordered, at high temperature, and isn't the crystal's.", "An elastically stable crystal can still have unstable vibrations.", "The remaining notes are on the crystal's structure and ground state.", "The gap in r²SCAN is typically 20 to 30% too narrow, by our tests."], "caution": "Some of these results are doubtful; see the notes after them.", "structure": {"cell": {"a": 11.89, "b": 11.09, "c": 6.286, "beta": 101.58}, "sites": [["Sc", "4e", 0, 0.0923, 0.25], ["Ga", "4e", 0, 0.7228, 0.25], ["Al", "8f", 0.1858, 0.4107, 0.2947], ["S", "8f", 0.1177, 0.0922, 0.6374], ["S", "8f", 0.1197, 0.2481, 0.0962], ["S", "8f", 0.1327, 0.4158, 0.6201]], "relaxed_in": "r²SCAN", "starting_structure": "a calculated one from the Alexandria database"}, "values": {"bulk_modulus_GPa": 75.1, "shear_modulus_GPa": 29.7, "young_modulus_GPa": 78.8, "poisson_ratio": 0.33, "elastically_stable": true, "elastic_constants_GPa": {"C11": 121, "C12": 38.1, "C13": 55.6, "C22": 114, "C23": 63.5, "C33": 138, "C44": 49.7, "C55": 40.5, "C66": 12.9, "C15": 6.7, "C25": 12.1, "C35": -15.1, "C46": 8.9}, "density_g_per_cm3": 2.95, "hydrostatic_bulk_modulus_GPa": 73.7, "bulk_modulus_bounds_GPa": [73.7, 76.5], "shear_modulus_bounds_GPa": [24.4, 35.1], "universal_anisotropy_index": 2.2, "bulk_over_shear_modulus": 2.53, "young_moduli_along_x_y_z_GPa": [94.3, 75.3, 79.2], "linear_compressibilities_along_x_y_z_per_TPa": [5.54, 5.98, 2.05], "longitudinal_sound_speed_km_per_s": 6.23, "transverse_sound_speed_km_per_s": 3.17, "mean_sound_speed_km_per_s": 3.56, "debye_temperature_K": 388, "minimum_lattice_thermal_conductivity_W_per_m_K": 0.94}, "ground_state": {"method": "r²SCAN", "program": "dft", "energy_above_hull_meV_per_atom": 89, "magnetic_order": "none"}, "notes_on_the_results": {"notes": ["The crystal is so anisotropic that its polycrystal's shear modulus, and what follows from that, is only a rough guide."]}, "run_times": {"this_property": ["r²SCAN relaxation in a fixed cell for the elastic constants, 9 runs (20 atoms, 48 k-points): from 9 s (2 steps) to 24 s (6 steps) on 16 vCPUs (AMD EPYC), summing to 2.2 min."]}}